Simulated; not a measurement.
{"formula": "CaSnSiS4", "space_group": "P2_1/m", "property": "relaxed structure and formation energy", "method": {"name": "r²SCAN+rVV10", "program": "dft", "known_error": "On layered crystals in our tests, it missed measured formation enthalpies by 0.08 eV per atom and volumes by 1.9% on average. Its competing phases and elements may have used one too. Put on one zero, their energies agreed within 0.13 meV per atom in nine of ten, but about one magnetic run in fifty ended in another state."}, "notes": ["The values with spin–orbit coupling rest on a further run, with no atom moved. All the others leave it out.", "The hull is built from a list of measured and predicted phases of these elements, in the same method. Most of those were relaxed by a learned potential and then loosely by DFT, which in a few left the potential's cell as it was.", "A label such as S1 counts that element's sites, in the structure's order.", "Our list of phases has no other structure of this formula, so none was compared.", "The gap in r²SCAN+rVV10 is typically 20 to 30% too narrow, by our tests."], "values": {"formation_energy_eV_per_atom": -1.145, "energy_above_hull_meV_per_atom": 55, "cohesive_energy_eV_per_atom": 4.4, "band_gap_eV": 2.14, "gap_is_direct": false, "least_direct_gap_eV": 2.2, "density_g_per_cm3": 3.27, "volume_Å3_per_atom": 22.87, "magnetic_order": "none", "formation_energy_with_spin_orbit_eV_per_atom": -1.141, "band_gap_with_spin_orbit_eV": 2.11, "least_direct_gap_with_spin_orbit_eV": 2.17, "dimensions_of_bonding": 2, "is_polar": false, "nearest_neighbours_Å": {"Si–S": 2.08, "Sn–S": 2.73, "Ca–S": 2.76}, "neighbours": {"Ca": "8 S (6 at 2.76 to 2.99 and 2 at 3.42 Å) and 1 Si at 3.28 Å [1 more S at 4.08 Å]", "Sn": "6 S (3 at 2.73 to 2.84 and 3 at 3.23 to 3.29 Å) [2 more S at 3.42 Å]", "Si": "4 S (1 at 2.08, 1 at 2.12 and 2 at 2.14 Å) [SiS₄ tetrahedron, angles 100 to 117°]", "S1": "1 Si at 2.08 Å, 1 Ca at 2.76 Å and 1 Sn at 3.29 Å", "S2": "1 Si at 2.12 Å, 1 Sn at 2.84 Å and 3 Ca (1 at 2.89 and 2 at 3.42 Å)", "S3": "1 Si at 2.14 Å, 2 Sn at 2.73 and 3.23 Å and 2 Ca at 2.92 and 2.99 Å"}, "shortest_distances_of_other_pairs_Å": {"Sn–Si": 3.64, "Ca–Sn": 3.71}, "lowest_mixture_of_other_formulas": [{"formula": "Ca2SiS4", "space_group": "Pnma", "share_of_atoms": 0.5, "formation_energy_eV_per_atom": -1.776, "structure_is_from": "the Materials Project"}, {"formula": "SnSiS3", "space_group": "P2_1/c", "share_of_atoms": 0.357, "formation_energy_eV_per_atom": -0.666, "structure_is_by_analogy": true}, {"formula": "SnS", "space_group": "Pnma", "share_of_atoms": 0.143, "formation_energy_eV_per_atom": -0.522, "structure_is_from": "the Materials Project"}], "energy_above_that_mixture_meV_per_atom": 55}, "structure": {"cell": {"a": 6.584, "b": 6.489, "c": 7.875, "beta": 107.93}, "sites": [["Ca", "2e", 0.2401, 0.25, 0.068], ["Sn", "2e", 0.2404, 0.25, 0.5967], ["Si", "2e", 0.7642, 0.25, 0.1938], ["S", "2e", 0.5883, 0.25, 0.3727], ["S", "2e", 0.589, 0.25, 0.9178], ["S", "4f", 0.0176, 0.0027, 0.7567]], "relaxed_in": "r²SCAN+rVV10", "before_relaxation": {"source": "a calculated one from the Alexandria database", "space_group": "P2_1/m", "cell": {"a": 6.684, "b": 6.55, "c": 7.985, "beta": 108}, "sites": [["Ca", "2e", 0.2417, 0.25, 0.0664], ["Sn", "2e", 0.2401, 0.25, 0.5977], ["Si", "2e", 0.7619, 0.25, 0.1928], ["S", "2e", 0.5857, 0.25, 0.3687], ["S", "2e", 0.5884, 0.25, 0.919], ["S", "4f", 0.021, 0.0015, 0.7577]]}}, "notes_on_the_results": {"notes": ["DFT reaches this structure both by itself and after a learned potential has taken the relaxation's first steps. No distortion of lower symmetry was looked for, except any that an order of spins or orbitals brings, so the crystal may be unstable against one.", "Through its 8 S, Ca shares faces with 2 Sn, edges with 4 Ca and 4 Si, and corners with 2 Ca and 6 Sn. Through its 6 S, Sn shares faces with 2 Ca, edges with 2 Sn and 1 Si, and corners with 6 Ca and 4 Si. Through its 4 S, Si shares edges with 4 Ca and 1 Sn, and corners with 4 Sn.", "The strongest bonds, judged by their lengths, form layers, and the shortest contact between those is Sn–S at 3.23 Å.", "The formation energy is relative to fcc Ca, grey Sn, diamond Si and orthorhombic S₈.", "No moments survive from a start with parallel spins.", "The band gap is indirect, from a point near k = (0, 0.33, 0.5) to Γ. The least direct gap lies at Γ. Here k is in the reciprocal axes of the conventional cell."]}, "run_times": {"relaxation_and_ground_state": ["The learned potential PET-MAD, first guess at the structure, which DFT may not use (14 atoms): 13 s on 4 vCPUs (Intel Xeon).", "r²SCAN+rVV10 single point, 3 runs (14 atoms): from 9 s (3×3×3 k-mesh) to 19 s (30 k-points, spin-polarised) on 4 vCPUs (AMD EPYC), summing to 44 s.", "r²SCAN+rVV10 relaxation, 4 runs (14 atoms): from 7 s (3×3×3 k-mesh, 5 steps) to 15 s (30 k-points, 10 steps) on 16 vCPUs (AMD EPYC), summing to 40 s.", "r²SCAN+rVV10 single point with band energies, 3 runs (14 atoms, 30 k-points): from 7 s (bands at 24 k-points) to 9 s (bands at 75 k-points) on 16 vCPUs (AMD EPYC), summing to 24 s.", "r²SCAN+rVV10+SOC single point with band energies (14 atoms, 3×3×3 k-mesh, bands at 12 k-points): 11 s on 16 vCPUs (AMD EPYC).", "Together these used 24 vCPU-minutes."]}}